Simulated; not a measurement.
{"title": "A matched pair for the selective deposition of HfO₂: Hf(NMe₂)₄, with BuPO₃H₂ as the inhibitor, on Pt(111) and on HfO₂", "precursor": "Hf(NMe₂)₄ [tetrakis(dimethylamido)hafnium]", "inhibitor": "BuPO₃H₂ [butylphosphonic acid]", "co-reactant": "H₂O [water]", "series": ["Selective deposition: Hf(NMe₂)₄ [tetrakis(dimethylamido)hafnium], after BuPO₃H₂ [butylphosphonic acid], on two surfaces. The first is each member in turn, and the second is amorphous HfO₂ with 6.7 OH per nm²", "Selective deposition: Hf(NMe₂)₄ [tetrakis(dimethylamido)hafnium], after each inhibitor, on two surfaces. The first is bare Pt(111), and the second is amorphous HfO₂ with 6.7 OH per nm²"], "method": "Plane-wave PAW DFT, on periodic slabs. Learned potentials quenched any glass and proposed the poses and paths, and r²SCAN+rVV10 refined the lowest, so it gives the structures, bond lengths and charges. The other functionals' energies are single points on those structures, with hybrids only where the slab has a gap. A lower pose or path may exist, and only a few sorts of first reaction were searched. On a layer those were up to three sorts at what is left of the surface, and one attack on the inhibitor.", "known_errors": "Such calculations failed our test of whether they predict a measured selectivity. A kinetic rule, which we fixed beforehand, turned their energies into a call of growth on one surface, on the other, or with no selectivity. It was right for 22 of 50 published cases (44%), where always saying “no selectivity” is right for 25. Of the 25 selective cases it got 6 and had 3 backwards, and it called 9 of the other 25 selective. Where all the functionals agreed it was right for 19 of 38. On 24 further cases it got 11, as does that same guess. This tests the slabs, the energies and that rule together, and says nothing of any one energy's accuracy. The simpler comparisons of rates that are given here weren't tested themselves, and neither they nor the methods' agreement should be read as a forecast of whether or where a film grows. Each surface is one small, ideal patch, which is taken to stay as it is. A rate is that of the most reactive site that was found, however scarce, so a face with few such sites can seem as reactive as one with many. Steps, grain boundaries, dirt, later reactions, the precursor's decomposition in the gas and the growth of nuclei are left out, so a ratio of first steps' rates isn't a film's selectivity. This method's transition states missed our check against measurements: r²SCAN+rVV10 put 18 of 19, mostly of small molecules on silicon and metals, lower against the gas than experiments do, and was off by 0.38 eV on average (76% of their mean size, or 3.7 decades in a rate at 250 °C), and rev-vdW-DF2 by 0.30 eV (59%). A second check judged r²SCAN+rVV10's mean errors by pass marks that we fixed beforehand. Its measurements are mostly of small molecules, and its desorptions mostly of weakly bound ones, near 200 K. The 55 free-energy barriers to desorption from metals were 22% off, mostly too high, which passes, but is no better than guessing one value for all (rev-vdW-DF2 was 30% off, mostly too low, and misses). Without Au and Ag r²SCAN+rVV10's error is 32%, which would miss. The 31 on bare oxides and graphite were 18% off, which passes (rev-vdW-DF2 was 29% off, and misses). The 20 prefactors of desorption were 1.5 decades off, mostly too high, which only just passes, but is no better than guessing one value for all. The 16 free-energy barriers to a first reaction on metals were 26% off, mostly too low, which misses (rev-vdW-DF2 was 26% off, mostly too low, and misses). The 14 free-energy barriers to a layer's decomposition on metals were 51% off, mostly too high, which misses, and is no better than guessing one value for all (rev-vdW-DF2 was 50% off, and misses). The worst was four times too high, in a perfect layer that left its fragments no free site, and 3 more layers gave no value. The 10 chances that a precursor reacts at a collision were 4.2 decades off, too high in 8, which misses, and is no better than guessing one value for all (rev-vdW-DF2 was 4.0 decades off, too high in 8, and misses). About half of those references are our estimates from the dose that saturates a face, whereas the calculation is for its best site. The 12 chances that H₂ or CH₄ reacts at a collision with a metal were 1.6 decades off, too high in 12, which passes (rev-vdW-DF2 was 1.0 decades off, too high in 10, and passes). The 43 full layers' densities were 27% off, which misses. On metals the outcome was right for 42 of 43 molecules that react on heating, and 18 of 27 that leave whole, which misses. Another 5 of its slowest cases hadn't ended. No rate was checked for a precursor of Mo, Ru or Hf, on a native oxide, or for any precursor on a layer.", "definitions": "Energies are electronic ones, in eV, with no zero-point term. A binding energy, a top and a reaction energy count from the surface and the molecule apart, and are negative where they lie lower. A reaction's top is its highest saddle, or what stands in for one, and its products may lie higher still. Its barrier is that top above the whole molecule's bound state, as it's given. No barrier was searched between that state and the gas or a path's start, so the desorption barrier is taken as the binding's size. A reaction's values are those of the site where its path was followed, and its product may lie lower at another. A table of the fastest reaction's rates takes each method's own fastest at each temperature. But on a layer each reaction's way in from the gas was followed too, and gives the top where it's the harder step. A layer's loss counts from the intact layer, with any co-reactant apart. It's that of one of the better-held molecules, so a weaker one may go sooner, and the last ones later. A method that has no value for it is given r²SCAN+rVV10's in the fates. Those and the uptakes are a freshly dosed layer's, before any co-reactant. A star marks what is bound to the surface, and ·H a molecule or ligand that has taken up a hydrogen.", "rates": {"about": "Rates are by transition-state theory, from each named method's energies on r²SCAN+rVV10's structures, with a value for each temperature. The spread is the range of the methods' logarithms. rev-vdW-DF2 and optB88-vdW are close kin, so their agreement shows little. Gases are ideal, with their translation, rigid rotation, symmetry number and spin. Calculated vibrations are r²SCAN+rVV10's harmonic ones, of the whole molecule and of the surface's light atoms that it engages. A small imaginary one counts as real, and any under 50 cm⁻¹ is raised to that. Estimated vibrations come from a rule of ours, which turns a gas's rigid motions into soft vibrations and is fitted to calculated ones, so their prefactors are only typical ones. On 919 calculated states, most of them outside that fit, it misses the free energy's thermal part by 12% on average (about 13-fold in a rate at 280 °C), and by far more with bulky ligands, so it's shifted to match a like calculated state where there is one. For a bulky precursor that is bonded or reacting on an insulator's layer, that shift instead comes from fits of ours to how tightly its structure is held, made on about 4,000 calculated states. With each face left out in turn, they miss those states' thermal part by 5% on average (about threefold in a rate at 250 °C). They're less sure in the most crowded states, and at a top that is no saddle. On a conductor's layer the same fits are used, and are less sure, since they were made on insulators. They're corrected there by half of their mean miss on the clean face, for that precursor or else for others. Every site is taken to cover 0.2 nm², to match the calculated one, to ignore its neighbours and to trap each molecule that strikes it while it's empty. Desorption follows from that by detailed balance. “At once” marks a constant over kT/h, about 10¹³ s⁻¹, where this theory fails and no spread is given. A reaction's rate is how fast an unreacted site is converted for good, if that were its only reaction. A product can fall back until its by-product leaves, or until a further step uses it up, which is assumed to take a second. Only the time that a site spends unreacted is counted, so a rate can exceed that step's. A reaction with no barrier, whose product lies below the bound molecule, is taken straight from the gas, with no wait as that molecule, so its rate is an upper limit. A layer's group that leaves as a molecule counts as lost only once it's in the gas. An H atom that splits off an arriving molecule on a metal is assumed not to return. The rate includes the wait for a molecule, so it can't exceed the collisions, and methods that all reach that limit may still differ on the barrier. Tunnelling, other conformers and a weakly bound molecule's free gliding are left out, so the spread isn't the whole error. These are single steps on an ideal face, and not rates of growth.", "celsius": [150, 250, 350], "pressures_Pa": {"precursor": 10, "inhibitor": 100, "co-reactant": 100}}, "surfaces": {"Pt(111)": {"is": "bare Pt(111)", "work_function_eV": {"r²SCAN+rVV10": 5.82}}, "HfO₂": {"is": "amorphous HfO₂ with 6.7 OH per nm²", "note": "This is one patch of 1.2 nm² of one glass, whose sites differ from each other and from other patches'.", "slab's_band_edges_from_the_vacuum_eV": {"r²SCAN+rVV10": {"highest_filled": -5.69, "lowest_empty": -1.4}, "HSE06-D3(BJ)": {"highest_filled": -6.39, "lowest_empty": -1.07}}}}, "precursor_on_the_clean_surfaces": {"Pt(111)": {"doubts": ["Some of these results are doubtful; see the notes after them."], "whole_molecule": {"held_by": "4 bonds between its Hf and the face's Pt and 2 bonds between its N and the face's Pt", "shortest_distances_Å": {"its Hf to the face's Pt": 2.8, "its N to the face's Pt": 2.09}, "its_most_stretched_bond": "Hf–N, by 15%", "bader_charge_of_the_bound_molecule_e": 0.65, "binding_energy_eV": {"r²SCAN+rVV10": -4.27, "rev-vdW-DF2": -3.48, "optB88-vdW": -3.66, "spread": "0.79 eV (19%)"}, "vibrations": "calculated", "desorption": {"log10_rate_constant_per_second": {"r²SCAN+rVV10": [-26.0, -16.5, -10.0], "rev-vdW-DF2": [-16.6, -8.9, -3.7], "optB88-vdW": [-18.7, -10.6, -5.1], "spread": [9.4, 7.6, 6.3]}}}, "fastest_reaction_by_r²SCAN+rVV10_at_250_C": {"equation": "Hf(NMe₂)₄ → C₈H₂₃HfN₄* + H*, by C–H scission", "doubts": ["Some of these results are doubtful; see the notes after them."], "sort": "scission of one of its C–H bonds", "lengths_at_its_top_Å": {"C–H, parting": 1.72}, "bader_charge_of_the_gas's_atoms_at_its_end_e": 0.57, "reaction_energy_eV": {"r²SCAN+rVV10": -4.41, "rev-vdW-DF2": -3.47, "optB88-vdW": -3.49, "spread": "0.94 eV (21%)"}, "vibrations": "calculated", "notes_on_the_results": {"doubts": ["By r²SCAN+rVV10 at 250 °C its H could return within a second, so its rate holds only if that H is carried off.", "Its reaction energy is that of a lower form of the product, to which no way was calculated."]}}, "other_reactions": [{"equation": "Hf(NMe₂)₄ → Hf(NMe₂)₃* + NMe₂*", "doubts": ["Some of these results are doubtful; see the notes after them."], "r²SCAN+rVV10": {"reaction_energy_eV": -3.76}, "notes_on_the_results": {"doubts": ["At 250 °C its product mostly falls back.", "One of its bonds parts where no saddle was located, so its saddle is that of another stage.", "On its path the molecule comes near its periodic image, so the values include that contact.", "Its reaction energy is that of a lower form of the product, to which no way was calculated."]}}], "notes_on_the_results": {"doubts": ["The program warned of the electronic state or energy of the bound molecule (unconfirmed nonmagnetic state)."]}}, "HfO₂": {"cell": "1.19 nm², 105 atoms before the gas, 1×1 k-points and 540 eV", "doubts": ["Some of these results are doubtful; see the notes after them."], "whole_molecule": {"held_by": "1 bond between its Hf and the face's O, 1 bond between its N and the face's Hf and 1 hydrogen bond between its N and the face's H", "shortest_distances_Å": {"its Hf to the face's O": 2.13, "its N to the face's Hf": 2.33, "its N to the face's H": 1.88}, "its_most_stretched_bond": "Hf–N, by 11%", "bader_charge_of_the_bound_molecule_e": 0.07, "binding_energy_eV": {"r²SCAN+rVV10": -2.19, "rev-vdW-DF2": -1.83, "optB88-vdW": -2.14, "HSE06-D3(BJ)": -2.18, "ωB97M-V": -2.24, "spread": "0.41 eV (19%)"}, "vibrations": "calculated", "desorption": {"log10_rate_constant_per_second": {"r²SCAN+rVV10": [-2.5, 2.2, 5.5], "rev-vdW-DF2": [1.7, 5.7, 8.3], "optB88-vdW": [-1.9, 2.7, 5.9], "HSE06-D3(BJ)": [-2.4, 2.3, 5.5], "ωB97M-V": [-3.2, 1.7, 5.0], "spread": [4.9, 4.0, 3.3]}}}, "fastest_reaction_by_r²SCAN+rVV10_at_250_C": {"equation": "O–H* + Hf(NMe₂)₄ → O–Hf(NMe₂)₃* + HNMe₂", "doubts": ["Some of these results are doubtful; see the notes after them."], "sort": "exchange of its NMe₂ with the face's O–H", "lengths_at_its_top_Å": {"O–H, parting": 1.1, "H–N, forming": 1.5, "Hf–O, forming": 2.56}, "desorption_barrier_of_the_by_product_eV": {"r²SCAN+rVV10": 1.08, "rev-vdW-DF2": 0.94, "optB88-vdW": 1.08, "HSE06-D3(BJ)": 0.92, "ωB97M-V": 1.17, "spread": "0.25 eV (23%)"}, "vibrations": "calculated and estimated", "notes_on_the_results": {"doubts": ["Another proposed path, which might be lower, came to nothing in DFT."]}}, "other_reactions": [{"equation": "Hf(NMe₂)₄ → HfC₈H₂₄N₄(H)*, with what it took from the face in brackets", "no_result": "DFT followed it, but its top, its product or its rate was unsound, so its values are left out. As calculated it wasn't clearly faster than those that are given, though it might be."}, {"equation": "Hf(NMe₂)₄ → Hf(NMe₂)₃* + NMe₂*", "no_result": "DFT followed it, but its top, its product or its rate was unsound, so its values are left out. As calculated it wasn't clearly faster than those that are given, though it might be."}], "notes_on_the_results": {"doubts": ["The face has rearranged under the bound molecule, in that 1 of its Hf–O bonds parted. The binding includes that, and no barrier to it was searched for."]}}}, "inhibitor_on_the_clean_surfaces": {"Pt(111)": {"doubts": ["Some of these results are doubtful; see the notes after them."], "whole_molecule": {"held_by": "1 bond between its O and the face's Pt", "shortest_distances_Å": {"its O to the face's Pt": 2.14}, "its_most_stretched_bond": "O–H, by 3%", "bader_charge_of_the_bound_molecule_e": 0.08, "binding_energy_eV": {"r²SCAN+rVV10": -1.63, "rev-vdW-DF2": -1.27, "optB88-vdW": -1.41, "spread": "0.36 eV (22%)"}, "vibrations": "calculated", "desorption": {"log10_prefactor_per_second_at_250_C": 19.1, "log10_rate_constant_per_second": {"r²SCAN+rVV10": [-0.1, 3.6, 6.1], "rev-vdW-DF2": [4.2, 7.1, 9.0], "optB88-vdW": [2.5, 5.7, 7.9], "spread": [4.3, 3.5, 2.9]}}}, "fastest_reaction_by_r²SCAN+rVV10_at_250_C": {"equation": "BuPO₃H₂ → O₂P(OH)Bu* + H*, by O–H scission", "doubts": ["Some of these results are doubtful; see the notes after them."], "sort": "scission of its O–H bond", "lengths_at_its_top_Å": {"O–H, parting": 1.47}, "bader_charge_of_the_gas's_atoms_at_its_end_e": -0.42, "vibrations": "calculated", "log10_prefactor_per_second_at_250_C": 12.8, "notes_on_the_results": {"doubts": ["By r²SCAN+rVV10 at 250 °C its H could return within a second, so its rate holds only if that H is carried off."]}}, "other_reactions": [{"equation": "BuPO₃H₂ → C₄H₁₀O₃P* + H*, by C–H scission"}], "notes_on_the_results": {"doubts": ["The program warned of the electronic state or energy of the bound molecule (unconfirmed nonmagnetic state)."]}}, "HfO₂": {"cell": "1.19 nm², 105 atoms before the gas, 1×1 k-points and 540 eV", "whole_molecule": {"held_by": "1 bond between its O and the face's Hf and 2 hydrogen bonds between its H and the face's O", "shortest_distances_Å": {"its O to the face's Hf": 2.17, "its H to the face's O": 1.44}, "its_most_stretched_bond": "O–H, by 10%", "bader_charge_of_the_bound_molecule_e": -0.06, "binding_energy_eV": {"r²SCAN+rVV10": -2.2, "rev-vdW-DF2": -1.91, "optB88-vdW": -2.15, "HSE06-D3(BJ)": -2.32, "ωB97M-V": -2.15, "spread": "0.41 eV (19%)"}, "vibrations": "calculated", "desorption": {"log10_prefactor_per_second_at_250_C": 20.8, "log10_rate_constant_per_second": {"r²SCAN+rVV10": [-5.4, -0.3, 3.0], "rev-vdW-DF2": [-1.9, 2.5, 5.4], "optB88-vdW": [-4.8, 0.1, 3.4], "HSE06-D3(BJ)": [-6.8, -1.5, 2.1], "ωB97M-V": [-4.7, 0.2, 3.5], "spread": [4.9, 4.0, 3.3]}}}, "fastest_reaction_by_r²SCAN+rVV10_at_250_C": {"equation": "OH* + BuPO₃H₂ → O₂P(OH)Bu* + H₂O", "doubts": ["Some of these results are doubtful; see the notes after them."], "sort": "condensation of its O–H with the face's O–H group", "lengths_at_its_top_Å": {"O–H, parting": 1.61, "H–O, forming": 0.99, "Hf–O, forming": 2.83}, "vibrations": "calculated and estimated", "log10_prefactor_per_second_at_250_C": 12.7, "notes_on_the_results": {"doubts": ["Another proposed path, which might be lower, came to nothing in DFT.", "One of its bonds parts where no saddle was located, so its saddle is that of another stage."]}}, "other_reactions": [{"equation": "BuPO₃H₂ → PC₄H₁₀O₃* + H*", "notes_on_the_results": {"doubts": ["No barrier was found."]}}, {"equation": "BuPO₃H₂ → O₂P(OH)Bu* + H*, by O–H scission", "doubts": ["Some of these results are doubtful; see the notes after them."], "notes_on_the_results": {"doubts": ["At 250 °C its product mostly falls back.", "Another proposed path, which might be lower, came to nothing in DFT."]}}]}}, "inhibitor_layers": {"Pt(111)": {"form": "a layer of PC₄H₁₀O₃ from BuPO₃H₂, held by C–Pt bonds (BuPO₃H₂ → PC₄H₁₀O₃* + ½ H₂)", "molecules_in_the_cell": 8, "molecules_per_nm2": 4.8, "height_Å": 7.8, "bonds_to_the_face": {"C–Pt": {"for_each_molecule": 1.0, "mean_Å": 2.07}}, "share_of_the_face_hidden_from_above": 1.0, "widest_opening_from_above_Å": 0.2, "widest_opening_with_one_missing_Å": 1.4, "energy_of_adding_the_first_eV": {"r²SCAN+rVV10": -1.19, "rev-vdW-DF2": -0.79, "optB88-vdW": -0.89, "spread": "0.40 eV (34%)"}, "loss_by_heat": {"equation": "C₄H₁₀O₃P* → C₄H₉O₃P + H*", "doubts": ["An acid's layer on a metal may also decompose by P–O or C–H scission, which wasn't searched, and so may go far sooner than this."], "note": "In r²SCAN+rVV10 its top is crossed far faster than this, and the rate is set by the escape of what leaves.", "reaction_energy_with_the_by_product_in_the_gas_eV": {"r²SCAN+rVV10": 3.19, "rev-vdW-DF2": 2.91, "optB88-vdW": 3.23, "spread": "0.32 eV (10%)"}, "vibrations": "calculated"}, "loss_by_H₂O": {"equation": "C₄H₁₀O₃P* + H₂O → BuPO₃H₂ + OH*", "doubts": ["Some of these results are doubtful; see the notes after them."], "note": "In r²SCAN+rVV10 its top is crossed far faster than this, and the rate is set by the escape of what leaves.", "reaction_energy_with_the_by_product_adsorbed_eV": {"rev-vdW-DF2": 0.74, "optB88-vdW": 0.64}, "reaction_energy_with_the_by_product_in_the_gas_eV": {"r²SCAN+rVV10": 2.48, "rev-vdW-DF2": 2.33, "optB88-vdW": 2.63, "spread": "0.30 eV (12%)"}, "vibrations": "calculated", "notes_on_the_results": {"doubts": ["A stretch of its way has no located saddle, and a higher one may lie there."]}}}, "HfO₂": {"form": "a layer of PC₄H₁₀O₃ from BuPO₃H₂, held by O–Hf bonds, in place of some of the face's OH (BuPO₃H₂ + OH* → PC₄H₁₀O₃* + H₂O)", "doubts": ["Some of these results are doubtful; see the notes after them."], "molecules_in_the_cell": 4, "molecules_per_nm2": 3.3, "height_Å": 5.4, "bonds_to_the_face": {"O–Hf": {"for_each_molecule": 2.0, "mean_Å": 2.19}}, "hydrogen_bonds": {"the face's O–H to its O": {"for_each_molecule": 0.5, "mean_Å": 2.08}, "its O–H to the face's O": {"for_each_molecule": 0.5, "mean_Å": 1.73}}, "share_of_the_face_hidden_from_above": 0.93, "widest_opening_from_above_Å": 1.6, "widest_opening_with_one_missing_Å": 3.3, "face's_protons_left_in_the_cell": {"O–H": 4}, "energy_of_adding_the_first_eV": {"r²SCAN+rVV10": -2.15, "rev-vdW-DF2": -1.81, "optB88-vdW": -2.03, "HSE06-D3(BJ)": -2.25, "ωB97M-V": -2.28, "spread": "0.47 eV (22%)"}, "loss_by_heat": {"equation": "C₄H₁₀O₃P* + H* → BuPO₃H₂", "doubts": ["Some of these results are doubtful; see the notes after them."], "note": "In r²SCAN+rVV10 its top is crossed far faster than this, and the rate is set by the escape of what leaves.", "reaction_energy_with_the_by_product_in_the_gas_eV": {"r²SCAN+rVV10": 4.0, "rev-vdW-DF2": 3.52, "optB88-vdW": 3.91, "HSE06-D3(BJ)": 4.0, "ωB97M-V": 4.18, "spread": "0.66 eV (16%)"}, "vibrations": "calculated and estimated", "notes_on_the_results": {"doubts": ["Its top has no imaginary vibration among the atoms that were moved, so it's very flat, or needs more of the face to move.", "The layer is crowded, in that its weakest molecule gains up to 0.8 eV less than a lone one in r²SCAN+rVV10. Any one molecule's loss can relieve that, so a fast loss may only thin the layer."]}}, "loss_by_H₂O": {"equation": "C₄H₁₀O₃P* + H₂O → BuPO₃H₂ + OH*", "doubts": ["Some of these results are doubtful; see the notes after them."], "note": "In r²SCAN+rVV10 its top is crossed far faster than this, and the rate is set by the escape of what leaves.", "reaction_energy_with_the_by_product_adsorbed_eV": {"rev-vdW-DF2": 0.0, "optB88-vdW": -0.08, "HSE06-D3(BJ)": 0.04, "ωB97M-V": -0.06}, "reaction_energy_with_the_by_product_in_the_gas_eV": {"r²SCAN+rVV10": 2.16, "rev-vdW-DF2": 1.96, "optB88-vdW": 2.25, "HSE06-D3(BJ)": 2.34, "ωB97M-V": 2.32, "spread": "0.38 eV (18%)"}, "vibrations": "calculated", "notes_on_the_results": {"doubts": ["Its saddle is very loose, or another motion's.", "This is of H₂O's binding. The face has rearranged under the bound molecule, in that 1 of its Hf–O bonds parted. The binding includes that, and no barrier to it was searched for.", "The layer is crowded, in that its weakest molecule gains up to 0.8 eV less than a lone one in r²SCAN+rVV10. Any one molecule's loss can relieve that, so a fast loss may only thin the layer."]}}, "notes_on_the_results": {"doubts": ["A proton moved as the first molecule relaxed, so that its energy is that of PC₄H₉O₃, and not quite its equation's.", "Its first molecule's energy is -2.15 eV in r²SCAN+rVV10, where the separate calculation of its reactions on the clean face gave -1.65, at another site or in another pose or cell."]}}}, "precursor_on_a_full_layer": {"Pt(111)": {"cell": "1.67 nm², with 244 atoms in the slab and its layer, 2×2 k-points and a cutoff of 570 eV", "whole_molecule": {"held_by": "bonding of its Hf to an inhibitor's O", "shortest_distances_Å": {"its Hf to an inhibitor's O": 2.41}, "height_of_its_Hf_above_the_undisturbed_layer's_highest_heavy_atom_Å": 2.3, "bader_charge_of_the_bound_molecule_e": 0.61, "binding_energy_eV": {"r²SCAN+rVV10": -1.19, "rev-vdW-DF2": -1.02, "optB88-vdW": -1.38, "spread": "0.36 eV (30%)"}, "vibrations": "estimated", "desorption": {"log10_prefactor_per_second_at_250_C": 21.4, "log10_rate_constant_per_second": {"r²SCAN+rVV10": [7.7, 10.4, 12.1], "rev-vdW-DF2": [9.7, 12.0, "at once"], "optB88-vdW": [5.5, 8.5, 10.6], "spread": [4.2, 3.5, null]}}}, "fastest_reaction_by_r²SCAN+rVV10_at_250_C": {"equation": "[C₄H₉O₃P]H* + Hf(NMe₂)₄ → [C₄H₉O₃P]Hf(NMe₂)₃* + HNMe₂, where the inhibitor's group is in square brackets", "doubts": ["Some of these results are doubtful; see the notes after them."], "sort": "an attack at the inhibitor's own O–H", "reaction_energy_with_the_by_product_in_the_gas_eV": {"r²SCAN+rVV10": -2.05, "rev-vdW-DF2": -1.84, "optB88-vdW": -2.13, "spread": "0.29 eV (14%)"}, "desorption_barrier_of_the_by_product_eV": {"r²SCAN+rVV10": 0.7, "rev-vdW-DF2": 0.65, "optB88-vdW": 0.73, "spread": "0.08 eV (11%)"}, "vibrations": "estimated", "notes_on_the_results": {"doubts": ["No barrier was found on the path to its product, so its rate is an upper limit.", "That nothing hinders its way from the gas is the learned potential's finding alone.", "Its product's acid group has another O that could also bond to the Hf. That chelate wasn't searched for, and may be lower."]}}}, "HfO₂": {"cell": "1.19 nm², with 169 atoms in the slab and its layer, 1×1 k-points and a cutoff of 540 eV", "not_searched": ["The clean face's reaction Hf(NMe₂)₄ → Hf(NMe₂)₃* + NMe₂* wasn't searched here."], "whole_molecule": {"held_by": "no bond or hydrogen bond, going by distances", "shortest_distances_Å": {"its Hf to an inhibitor's H": 3.25}, "height_of_its_Hf_above_the_undisturbed_layer's_highest_heavy_atom_Å": 2.3, "bader_charge_of_the_bound_molecule_e": 0.03, "binding_energy_eV": {"r²SCAN+rVV10": -0.78, "rev-vdW-DF2": -0.69, "optB88-vdW": -1.05, "HSE06-D3(BJ)": -0.8, "ωB97M-V": -0.87, "spread": "0.36 eV (46%)"}, "vibrations": "estimated", "desorption": {"log10_prefactor_per_second_at_250_C": 19.1, "log10_rate_constant_per_second": {"r²SCAN+rVV10": [11.1, 12.6, "at once"], "rev-vdW-DF2": [12.2, "at once", "at once"], "optB88-vdW": [7.9, 10.1, 11.5], "HSE06-D3(BJ)": [10.9, 12.5, "at once"], "ωB97M-V": [10.0, 11.8, 12.9], "spread": [4.3, null, null]}}}, "other_reactions": [{"equation": "Hf(NMe₂)₄ → HfC₈H₂₄N₄(H)*, with what it took from the face in brackets", "doubts": ["Some of these results are doubtful; see the notes after them."], "r²SCAN+rVV10": {"reaction_energy_eV": 0.15}, "notes_on_the_results": {"doubts": ["At 250 °C its product mostly falls back.", "Its saddle wasn't followed down to the reactants and the products.", "Its product has a HfC₈H₂₅N₄ with no bond to the face or the layer. Whether that would stay wasn't calculated."]}}]}}, "precursor_on_a_layer_with_one_molecule_missing": {"Pt(111)": {"cell": "1.67 nm², with 226 atoms in the slab and its layer, 2×2 k-points and a cutoff of 570 eV", "whole_molecule": {"held_by": "bonding of its Hf to an inhibitor's O", "shortest_distances_Å": {"its Hf to an inhibitor's O": 2.39}, "height_of_its_Hf_above_the_undisturbed_layer's_highest_heavy_atom_Å": 2.3, "bader_charge_of_the_bound_molecule_e": 0.61, "binding_energy_eV": {"r²SCAN+rVV10": -1.35, "rev-vdW-DF2": -1.19, "optB88-vdW": -1.52, "spread": "0.33 eV (24%)"}, "vibrations": "estimated", "desorption": {"log10_prefactor_per_second_at_250_C": 20.8, "log10_rate_constant_per_second": {"r²SCAN+rVV10": [5.3, 8.2, 10.2], "rev-vdW-DF2": [7.2, 9.8, 11.5], "optB88-vdW": [3.2, 6.6, 8.8], "spread": [4.0, 3.2, 2.7]}}}, "fastest_reaction_by_r²SCAN+rVV10_at_250_C": {"equation": "[C₄H₉O₃P]H* + Hf(NMe₂)₄ → [C₄H₉O₃P]Hf(NMe₂)₃* + HNMe₂, where the inhibitor's group is in square brackets", "doubts": ["Some of these results are doubtful; see the notes after them."], "sort": "an attack at the inhibitor's own O–H", "reaction_energy_with_the_by_product_in_the_gas_eV": {"r²SCAN+rVV10": -1.66, "rev-vdW-DF2": -1.53, "optB88-vdW": -1.76, "spread": "0.23 eV (14%)"}, "vibrations": "estimated", "notes_on_the_results": {"doubts": ["No barrier was found on the path to its product, so its rate is an upper limit.", "That nothing hinders its way from the gas is the learned potential's finding alone.", "The search met a form of the layer that lies 0.32 eV below the one that it was given, and its energies count from that."]}}, "other_reactions": [{"equation": "Hf(NMe₂)₄ → C₈H₂₃HfN₄* + H*, by C–H scission, where the product has changes beyond this equation (1 N–H bond formed with the surface's H)", "doubts": ["Some of these results are doubtful; see the notes after them."], "r²SCAN+rVV10": {"reaction_energy_eV": -3.23}, "notes_on_the_results": {"doubts": ["The search met a form of the layer that lies 0.32 eV below the one that it was given, and its energies count from that.", "Other bonds changed too, or an inhibitor was pushed up, and the energies include that."]}}, {"equation": "Hf(NMe₂)₄ → its products* (H–N formed)", "doubts": ["Some of these results are doubtful; see the notes after them."], "r²SCAN+rVV10": {"reaction_energy_eV": -1.88}, "notes_on_the_results": {"doubts": ["No barrier was found.", "At 250 °C its product mostly falls back.", "That nothing hinders its way from the gas is the learned potential's finding alone.", "Its product has a HfC₈H₂₅N₄ with no bond to the face or the layer. Whether that would stay wasn't calculated.", "The search met a form of the layer that lies 0.32 eV below the one that it was given, and its energies count from that.", "Other bonds changed too, or an inhibitor was pushed up, and the energies include that."]}}], "notes_on_the_results": {"doubts": ["The search met a form of the layer that lies 0.32 eV below the one that it was given, and its energies count from that."]}}, "HfO₂": {"cell": "1.19 nm², with 153 atoms in the slab and its layer, 1×1 k-points and a cutoff of 540 eV", "not_searched": ["The clean face's reaction Hf(NMe₂)₄ → Hf(NMe₂)₃* + NMe₂* wasn't searched here."], "whole_molecule": {"held_by": "hydrogen bonding of its N to an inhibitor's H", "shortest_distances_Å": {"its N to an inhibitor's H": 1.78}, "height_of_its_Hf_above_the_undisturbed_layer's_highest_heavy_atom_Å": -0.7, "bader_charge_of_the_bound_molecule_e": 0.08, "binding_energy_eV": {"r²SCAN+rVV10": -1.02, "rev-vdW-DF2": -0.86, "optB88-vdW": -1.27, "HSE06-D3(BJ)": -1.09, "ωB97M-V": -1.07, "spread": "0.41 eV (40%)"}, "vibrations": "estimated", "desorption": {"log10_prefactor_per_second_at_250_C": 19.1, "log10_rate_constant_per_second": {"r²SCAN+rVV10": [6.9, 9.3, 10.8], "rev-vdW-DF2": [8.8, 10.8, 12.1], "optB88-vdW": [3.9, 6.9, 8.8], "HSE06-D3(BJ)": [6.1, 8.6, 10.3], "ωB97M-V": [6.3, 8.8, 10.4], "spread": [4.9, 3.9, 3.3]}}}, "fastest_reaction_by_r²SCAN+rVV10_at_250_C": {"equation": "O–H* + Hf(NMe₂)₄ → O–Hf(NMe₂)₃* + HNMe₂, where the product has changes beyond this equation (1 more N–H bond formed with the surface's H)", "doubts": ["Some of these results are doubtful; see the notes after them."], "sort": "exchange of its NMe₂ with the face's O–H", "lengths_at_its_top_Å": {"O–H, parting": 1.19, "H–N, forming": 1.33, "Hf–O, forming": 3.29}, "reaction_energy_with_the_by_product_in_the_gas_eV": {"r²SCAN+rVV10": -2.6, "rev-vdW-DF2": -2.26, "optB88-vdW": -2.66, "HSE06-D3(BJ)": -2.59, "ωB97M-V": -2.87, "spread": "0.61 eV (23%)"}, "vibrations": "calculated and estimated", "log10_prefactor_per_second_at_250_C": 8.6, "notes_on_the_results": {"doubts": ["Other bonds changed too, or an inhibitor was pushed up, and the energies include that."]}}, "other_reactions": [{"equation": "Hf(NMe₂)₄ → its products* (H–N formed)", "doubts": ["Some of these results are doubtful; see the notes after them."], "r²SCAN+rVV10": {"reaction_energy_eV": -1.77}, "notes_on_the_results": {"doubts": ["No barrier was found.", "At 250 °C its product mostly falls back.", "That nothing hinders its way from the gas is the learned potential's finding alone.", "Other bonds changed too, or an inhibitor was pushed up, and the energies include that."]}}]}}, "comparison": {"about": "These are calculated steps on ideal slabs, and no forecast of whether or where a film grows, even where the methods agree. A rule that we built on such steps called 22 of 50 published cases of selective deposition rightly (44%), where always saying “no selectivity” gets 25. What follows comes from the same states as the rates above. The precursor's uptake is how often an empty site gains it for at least a second. Where the bound molecule stays that long, every collision is assumed to count, less any that a calculated saddle before that state turns back. Otherwise it's the collisions times the chance of its likeliest reaction that leaves its central atom there. It has a range where a product can fall back or carry that atom off, or where the whole molecule, if it ignored its neighbours, would fill most sites but leaves within a second, as the further step that uses that state up takes a second or no time. Where r²SCAN+rVV10 has a by-product leave within that second, its calculated exit is the further step, and gives no range. By our own criterion the inhibitor stays where a lone molecule takes the layer's form within 100 s at 100 Pa, and then can't return to the gas within a second. A form that loses an H to a metal, or an acidic one to a bare metallic nitride's N or a metal's adsorbed O (whose hop to the metal is assumed), stays instead unless it's over 0.2 eV uphill in free energy, with that H adsorbed or gone as H₂ at 0.1 Pa, and always where we lack the H's energy. The layer is then taken to be complete, unless heat removes one of its molecules, or takes one over the top of a scission on a metal (other than a β hydrogen's), within a second, which may only thin it, and the precursor then has no rate. Nor has it where a form that wouldn't last crosses such a top, or loses one of two fragments other than H, sooner than it returns to the gas. Otherwise, where no form stays the surface is taken to be clean, though a few molecules may still break there, and where only another form does, whose layer wasn't calculated, the precursor has no rate. A layer is full by our own cut-off on what a further molecule gains, and a missing molecule's site is as it was before the inhibitor came. Further bonds, cross-links and reactions of a molecule's leftover ligands are left out, and only a few sorts of loss were searched. A form that has given off a by-product is assumed not to return, though on a hydroxylated oxide it might, by taking a neighbouring OH's proton.", "the_inhibitor's_fate": {"Pt(111)": {"note": "These leave out a possible way of decomposing, which wasn't searched.", "r²SCAN+rVV10": ["stays", "stays", "stays"], "rev-vdW-DF2": ["stays", "stays", "has no known fate (its layer's energies and a lone molecule's disagree)"], "optB88-vdW": ["stays", "stays", "stays"]}, "HfO₂": {"r²SCAN+rVV10": ["stays", "stays", "stays"], "rev-vdW-DF2": ["stays", "stays", "stays"], "optB88-vdW": ["stays", "stays", "stays"], "HSE06-D3(BJ)": ["stays", "stays", "stays"], "ωB97M-V": ["stays", "stays", "stays"]}}, "log10_of_the_precursor's_uptake_on_Pt(111)_over_that_on_HfO₂": {"without the inhibitor": {"r²SCAN+rVV10": [0.0, 0.0, 0.0], "rev-vdW-DF2": [0.0, 0.0], "optB88-vdW": [0.0, 0.0, 0.0]}}, "at_250_C": {"the inhibitor": "By r²SCAN+rVV10, on Pt(111) the inhibitor stays, and on HfO₂ it stays. On Pt(111) the layer's form lasts only if the H that it loses is carried off. On Pt(111) the layer's form comes from scission of one of its C–H bonds, but a lone molecule mostly reacts by scission of its O–H bond, from which no way to that form was calculated. On Pt(111) the layer may decompose far sooner than calculated, by a scission that wasn't searched. On HfO₂ one more molecule would still lower the free energy, by up to 0.8 eV, so a real layer may be denser, and may block better. The film's own surface is like HfO₂, so in this model further doses of the inhibitor would fare on the film as they do there.", "without the inhibitor": "By r²SCAN+rVV10, on Pt(111) the precursor binds by 4.3 eV and stays, and is assumed to be taken up at every collision, which is an upper limit, as any barrier on its way in is left out. On HfO₂ the precursor is taken up by reacting (O–H* + Hf(NMe₂)₄ → O–Hf(NMe₂)₃* + HNMe₂), at about 10^4 s⁻¹. Its calculated uptake is within tenfold on the two by all 3 methods. It's over 1 s⁻¹ on both by all 3 methods."}}}